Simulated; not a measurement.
{"formula": "MgIn2O4", "space_group": "P4_122", "property": "shifts of the vibrations at Γ with pressure", "method": {"name": "harmonic modes at Γ, from force constants by perturbation theory in r²SCAN, in cells with 2% less and more volume, with the shape and atoms relaxed", "program": "The DFT code, with our own scripts for the modes and their slopes", "known_error": "In our tests on 14 insulators without moments, half of 62 measured slopes, all under 10 cm⁻¹ per GPa, were met within 0.4, and nine in ten within 1.1."}, "notes": ["A Grüneisen parameter is −d ln ν/d ln V, and a slope is that times the frequency over the bulk modulus, both at zero pressure and 0 K.", "In our tests, two codes' Grüneisen parameters differed by up to 0.15 for lines above 170 cm⁻¹, and mostly by up to 0.4 for those from 90 to 150, and none under 90 was compared. For a line near 90 cm⁻¹ that pressure softens fast, they were −5.9 and −4.4.", "Polar modes are taken at their transverse frequencies.", "The remaining notes are on the crystal's structure and ground state.", "The gap of an oxide of Zn, Cd, In or tetravalent Sn in r²SCAN is often half the real one."], "values": {"highest_mode_slope_cm-1_per_GPa": 6.0, "highest_mode_gruneisen_parameter": 1.4, "least_gruneisen_parameter_of_modes_from_50_cm-1": -0.8, "modes": [{"frequency_cm-1": 87, "symmetry": "B1", "allowed_in": "Raman", "gruneisen_parameter": -0.5, "slope_cm-1_per_GPa": -0.2, "kinetic_energy_and_motion": "In 92%"}, {"frequency_cm-1": 99, "symmetry": "A1", "allowed_in": "Raman", "gruneisen_parameter": -0.1, "slope_cm-1_per_GPa": -0.1, "kinetic_energy_and_motion": "In 87%"}, {"frequency_cm-1": 102, "symmetry": "B2", "allowed_in": "Raman", "gruneisen_parameter": -0.8, "slope_cm-1_per_GPa": -0.6, "kinetic_energy_and_motion": "In 82%"}, {"frequency_cm-1": 104, "symmetry": "A2", "allowed_in": "infrared", "gruneisen_parameter": -0.8, "slope_cm-1_per_GPa": -0.5, "kinetic_energy_and_motion": "In 76%, O 15%"}, {"frequency_cm-1": 117, "symmetry": "E", "allowed_in": "Raman and infrared", "gruneisen_parameter": 0.0, "slope_cm-1_per_GPa": 0.0, "kinetic_energy_and_motion": "In 88%"}, {"frequency_cm-1": 125, "symmetry": "A2", "allowed_in": "infrared", "gruneisen_parameter": 0.4, "slope_cm-1_per_GPa": 0.3, "kinetic_energy_and_motion": "In 91%"}, {"frequency_cm-1": 134, "symmetry": "E", "allowed_in": "Raman and infrared", "gruneisen_parameter": 0.0, "slope_cm-1_per_GPa": 0.0, "kinetic_energy_and_motion": "In 85%"}, {"frequency_cm-1": 135, "symmetry": "B2", "allowed_in": "Raman", "gruneisen_parameter": 0.8, "slope_cm-1_per_GPa": 0.7, "kinetic_energy_and_motion": "In 87%"}, {"frequency_cm-1": 141, "symmetry": "E", "allowed_in": "Raman and infrared", "gruneisen_parameter": 0.7, "slope_cm-1_per_GPa": 0.7, "kinetic_energy_and_motion": "In 89%"}, {"frequency_cm-1": 143, "symmetry": "B1", "allowed_in": "Raman", "gruneisen_parameter": 0.8, "slope_cm-1_per_GPa": 0.8, "kinetic_energy_and_motion": "In 90%"}, {"frequency_cm-1": 150, "symmetry": "B1", "allowed_in": "Raman", "gruneisen_parameter": 0.1, "slope_cm-1_per_GPa": 0.1, "kinetic_energy_and_motion": "In 65%, Mg 21%"}, {"frequency_cm-1": 154, "symmetry": "E", "allowed_in": "Raman and infrared", "gruneisen_parameter": 0.6, "slope_cm-1_per_GPa": 0.6, "kinetic_energy_and_motion": "In 88%"}, {"frequency_cm-1": 154, "symmetry": "A2", "allowed_in": "infrared", "gruneisen_parameter": 0.2, "slope_cm-1_per_GPa": 0.2, "kinetic_energy_and_motion": "In 76%, O 15%"}, {"frequency_cm-1": 185, "symmetry": "B2", "allowed_in": "Raman", "gruneisen_parameter": 0.49, "slope_cm-1_per_GPa": 0.6, "kinetic_energy_and_motion": "In 79%, O 15%"}, {"frequency_cm-1": 190, "symmetry": "E", "allowed_in": "Raman and infrared", "gruneisen_parameter": 0.74, "slope_cm-1_per_GPa": 0.9, "kinetic_energy_and_motion": "In 77%"}, {"frequency_cm-1": 199, "symmetry": "A1", "allowed_in": "Raman", "gruneisen_parameter": 0.95, "slope_cm-1_per_GPa": 1.2, "kinetic_energy_and_motion": "In 92%"}, {"frequency_cm-1": 232, "symmetry": "A2", "allowed_in": "infrared", "gruneisen_parameter": 0.53, "slope_cm-1_per_GPa": 0.8, "kinetic_energy_and_motion": "O 46%, Mg 35%, In 20%"}, {"frequency_cm-1": 246, "symmetry": "E", "allowed_in": "Raman and infrared", "gruneisen_parameter": 1.07, "slope_cm-1_per_GPa": 1.7, "kinetic_energy_and_motion": "Mg 56%, O 28%, In 16%"}, {"frequency_cm-1": 270, "symmetry": "B1", "allowed_in": "Raman", "gruneisen_parameter": 1.31, "slope_cm-1_per_GPa": 2.3, "kinetic_energy_and_motion": "Mg 51%, In 27%, O 22%"}, {"frequency_cm-1": 282, "symmetry": "B2", "allowed_in": "Raman", "gruneisen_parameter": 1.18, "slope_cm-1_per_GPa": 2.1, "kinetic_energy_and_motion": "Mg 63%, O 31%"}, {"frequency_cm-1": 283, "symmetry": "E", "allowed_in": "Raman and infrared", "gruneisen_parameter": 1.68, "slope_cm-1_per_GPa": 3.1, "kinetic_energy_and_motion": "O 96%; stretches Mg–O"}, {"frequency_cm-1": 292, "symmetry": "A2", "allowed_in": "infrared", "gruneisen_parameter": 1.62, "slope_cm-1_per_GPa": 3.0, "kinetic_energy_and_motion": "O 94%"}, {"frequency_cm-1": 295, "symmetry": "A1", "allowed_in": "Raman", "gruneisen_parameter": 1.33, "slope_cm-1_per_GPa": 2.5, "kinetic_energy_and_motion": "O 58%, Mg 37%"}, {"frequency_cm-1": 301, "symmetry": "E", "allowed_in": "Raman and infrared", "gruneisen_parameter": 1.21, "slope_cm-1_per_GPa": 2.4, "kinetic_energy_and_motion": "O 76%"}, {"frequency_cm-1": 302, "symmetry": "B2", "allowed_in": "Raman", "gruneisen_parameter": 1.43, "slope_cm-1_per_GPa": 2.8, "kinetic_energy_and_motion": "O 82%"}, {"frequency_cm-1": 320, "symmetry": "A1", "allowed_in": "Raman", "gruneisen_parameter": 1.43, "slope_cm-1_per_GPa": 2.9, "kinetic_energy_and_motion": "O 61%, Mg 35%"}, {"frequency_cm-1": 330, "symmetry": "E", "allowed_in": "Raman and infrared", "gruneisen_parameter": 1.62, "slope_cm-1_per_GPa": 3.4, "kinetic_energy_and_motion": "Mg 46%, O 38%, In 16%"}, {"frequency_cm-1": 343, "symmetry": "B1", "allowed_in": "Raman", "gruneisen_parameter": 2.01, "slope_cm-1_per_GPa": 4.4, "kinetic_energy_and_motion": "O 82%, Mg 16%; stretches Mg–O"}, {"frequency_cm-1": 348, "symmetry": "A2", "allowed_in": "infrared", "gruneisen_parameter": 1.5, "slope_cm-1_per_GPa": 3.4, "kinetic_energy_and_motion": "Mg 60%, In 25%"}, {"frequency_cm-1": 356, "symmetry": "B2", "allowed_in": "Raman", "gruneisen_parameter": 2.19, "slope_cm-1_per_GPa": 5.0, "kinetic_energy_and_motion": "O 74%, Mg 23%; stretches Mg–O"}, {"frequency_cm-1": 360, "symmetry": "E", "allowed_in": "Raman and infrared", "gruneisen_parameter": 1.5, "slope_cm-1_per_GPa": 3.5, "kinetic_energy_and_motion": "Mg 62%, O 28%; stretches Mg–O"}, {"frequency_cm-1": 364, "symmetry": "A2", "allowed_in": "infrared", "gruneisen_parameter": 1.23, "slope_cm-1_per_GPa": 2.9, "kinetic_energy_and_motion": "O 86%; stretches In–O"}, {"frequency_cm-1": 366, "symmetry": "A1", "allowed_in": "Raman", "gruneisen_parameter": 1.74, "slope_cm-1_per_GPa": 4.1, "kinetic_energy_and_motion": "O 84%; stretches Mg–O and In–O"}, {"frequency_cm-1": 375, "symmetry": "E", "allowed_in": "Raman and infrared", "gruneisen_parameter": 1.84, "slope_cm-1_per_GPa": 4.4, "kinetic_energy_and_motion": "O 75%, Mg 20%; stretches Mg–O"}, {"frequency_cm-1": 382, "symmetry": "A2", "allowed_in": "infrared", "gruneisen_parameter": 2.24, "slope_cm-1_per_GPa": 5.5, "kinetic_energy_and_motion": "O 61%, Mg 32%; stretches Mg–O"}, {"frequency_cm-1": 388, "symmetry": "E", "allowed_in": "Raman and infrared", "gruneisen_parameter": 1.83, "slope_cm-1_per_GPa": 4.6, "kinetic_energy_and_motion": "O 69%, Mg 27%; stretches Mg–O"}, {"frequency_cm-1": 390, "symmetry": "B2", "allowed_in": "Raman", "gruneisen_parameter": 1.31, "slope_cm-1_per_GPa": 3.3, "kinetic_energy_and_motion": "O 80%, In 17%; stretches In–O"}, {"frequency_cm-1": 402, "symmetry": "A2", "allowed_in": "infrared", "gruneisen_parameter": 1.93, "slope_cm-1_per_GPa": 5.0, "kinetic_energy_and_motion": "O 54%, Mg 42%; stretches Mg–O"}, {"frequency_cm-1": 402, "symmetry": "B1", "allowed_in": "Raman", "gruneisen_parameter": 1.41, "slope_cm-1_per_GPa": 3.6, "kinetic_energy_and_motion": "O 92%; stretches In–O"}, {"frequency_cm-1": 420, "symmetry": "E", "allowed_in": "Raman and infrared", "gruneisen_parameter": 1.54, "slope_cm-1_per_GPa": 4.2, "kinetic_energy_and_motion": "O 78%, Mg 20%; stretches Mg–O and In–O"}, {"frequency_cm-1": 426, "symmetry": "E", "allowed_in": "Raman and infrared", "gruneisen_parameter": 1.18, "slope_cm-1_per_GPa": 3.2, "kinetic_energy_and_motion": "O 96%; stretches In–O"}, {"frequency_cm-1": 433, "symmetry": "B2", "allowed_in": "Raman", "gruneisen_parameter": 1.58, "slope_cm-1_per_GPa": 4.4, "kinetic_energy_and_motion": "Mg 88%; stretches Mg–O"}, {"frequency_cm-1": 438, "symmetry": "A1", "allowed_in": "Raman", "gruneisen_parameter": 1.31, "slope_cm-1_per_GPa": 3.7, "kinetic_energy_and_motion": "O 95%; stretches Mg–O and In–O"}, {"frequency_cm-1": 444, "symmetry": "B1", "allowed_in": "Raman", "gruneisen_parameter": 1.37, "slope_cm-1_per_GPa": 3.9, "kinetic_energy_and_motion": "O 93%; stretches In–O"}, {"frequency_cm-1": 457, "symmetry": "E", "allowed_in": "Raman and infrared", "gruneisen_parameter": 1.53, "slope_cm-1_per_GPa": 4.5, "kinetic_energy_and_motion": "O 94%; stretches In–O"}, {"frequency_cm-1": 470, "symmetry": "B2", "allowed_in": "Raman", "gruneisen_parameter": 1.25, "slope_cm-1_per_GPa": 3.8, "kinetic_energy_and_motion": "O 97%; stretches In–O"}, {"frequency_cm-1": 477, "symmetry": "B1", "allowed_in": "Raman", "gruneisen_parameter": 1.24, "slope_cm-1_per_GPa": 3.8, "kinetic_energy_and_motion": "O 88%; stretches Mg–O and In–O"}, {"frequency_cm-1": 481, "symmetry": "E", "allowed_in": "Raman and infrared", "gruneisen_parameter": 1.38, "slope_cm-1_per_GPa": 4.3, "kinetic_energy_and_motion": "O 78%, Mg 17%"}, {"frequency_cm-1": 506, "symmetry": "A1", "allowed_in": "Raman", "gruneisen_parameter": 1.03, "slope_cm-1_per_GPa": 3.4, "kinetic_energy_and_motion": "O 94%; stretches In–O"}, {"frequency_cm-1": 523, "symmetry": "A2", "allowed_in": "infrared", "gruneisen_parameter": 1.97, "slope_cm-1_per_GPa": 6.6, "kinetic_energy_and_motion": "O 94%; stretches In–O"}, {"frequency_cm-1": 524, "symmetry": "B1", "allowed_in": "Raman", "gruneisen_parameter": 1.95, "slope_cm-1_per_GPa": 6.6, "kinetic_energy_and_motion": "O 95%; stretches In–O"}, {"frequency_cm-1": 532, "symmetry": "B2", "allowed_in": "Raman", "gruneisen_parameter": 1.87, "slope_cm-1_per_GPa": 6.4, "kinetic_energy_and_motion": "O 93%; stretches In–O"}, {"frequency_cm-1": 539, "symmetry": "E", "allowed_in": "Raman and infrared", "gruneisen_parameter": 1.9, "slope_cm-1_per_GPa": 6.6, "kinetic_energy_and_motion": "O 92%; stretches In–O"}, {"frequency_cm-1": 540, "symmetry": "A1", "allowed_in": "Raman", "gruneisen_parameter": 1.86, "slope_cm-1_per_GPa": 6.5, "kinetic_energy_and_motion": "O 94%; stretches In–O"}, {"frequency_cm-1": 552, "symmetry": "E", "allowed_in": "Raman and infrared", "gruneisen_parameter": 1.58, "slope_cm-1_per_GPa": 5.6, "kinetic_energy_and_motion": "O 96%; stretches In–O"}, {"frequency_cm-1": 553, "symmetry": "A2", "allowed_in": "infrared", "gruneisen_parameter": 1.88, "slope_cm-1_per_GPa": 6.7, "kinetic_energy_and_motion": "O 91%; stretches In–O"}, {"frequency_cm-1": 574, "symmetry": "B1", "allowed_in": "Raman", "gruneisen_parameter": 1.49, "slope_cm-1_per_GPa": 5.5, "kinetic_energy_and_motion": "O 96%; stretches In–O"}, {"frequency_cm-1": 624, "symmetry": "E", "allowed_in": "Raman and infrared", "gruneisen_parameter": 1.49, "slope_cm-1_per_GPa": 6.0, "kinetic_energy_and_motion": "O 96%; stretches In–O"}, {"frequency_cm-1": 650, "symmetry": "B2", "allowed_in": "Raman", "gruneisen_parameter": 1.52, "slope_cm-1_per_GPa": 6.3, "kinetic_energy_and_motion": "O 99%; stretches In–O"}, {"frequency_cm-1": 651, "symmetry": "E", "allowed_in": "Raman and infrared", "gruneisen_parameter": 1.41, "slope_cm-1_per_GPa": 5.9, "kinetic_energy_and_motion": "O 94%; stretches In–O"}, {"frequency_cm-1": 667, "symmetry": "A1", "allowed_in": "Raman", "gruneisen_parameter": 1.4, "slope_cm-1_per_GPa": 6.0, "kinetic_energy_and_motion": "O 100%; stretches In–O"}], "bulk_modulus_GPa": 156, "percent_change_of_axes_for_1_percent_of_volume": {"a": 0.34, "c": 0.32}}, "structure": {"cell": {"a": 6.278, "c": 8.883}, "sites": [["Mg", "4a", 0, 0.2371, 0], ["In", "4b", 0.5, 0.2374, 0], ["In", "4c", 0.2485, 0.2485, 0.375], ["O", "8d", 0.0137, 0.2434, 0.7644], ["O", "8d", 0.2447, 0.4752, 0.9946]], "relaxed_in": "r²SCAN", "starting_structure": "a calculated one from the Open Quantum Materials Database"}, "ground_state": {"method": "r²SCAN", "program": "dft", "energy_above_hull_meV_per_atom": 27, "magnetic_order": "none"}, "notes_on_the_results": {"notes": ["A separate calculation of its harmonic spectrum, by frozen waves, found no imaginary mode at its own wavevectors."]}, "run_times": {"this_property": ["r²SCAN relaxation in a fixed cell, 5 runs (28 atoms, 108 k-points): from 17 s (2 steps) to 32 s (4 steps) on 16 vCPUs (AMD EPYC), summing to 2.0 min.", "r²SCAN DFPT Γ-point phonons with their ground state, 3 runs (28 atoms, 75 k-points): 82 s to 2.1 min each on 16 vCPUs (AMD EPYC), summing to 5.4 min.", "Together these used 2.0 vCPU-hours."]}}